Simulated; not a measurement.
{"formula": "InAlAs2", "space_group": "I-42d", "property": "vacancy", "of": {"defect": "Al vacancy", "charge": 0}, "method": {"name": "r²SCAN+rVV10 supercell, relaxed in a fixed cell", "program": "dft", "known_error": "In 25 pure metals the vacancy's energy was 0.3 eV from the measured one on average and up to 1.1 eV off, and five vacancies other than O's in compounds with a gap were 0.2 to 1.1 eV too low; no alloy or metallic compound was checked, and of magnetic compounds only two oxides, whose O vacancies were 0.3 and 0.9 eV too high."}, "notes": ["It is in a supercell of 64 atoms that repeats every 11.7 Å.", "In the compound the chemical potential of Al is at most its element's, and wherever it is lower, the vacancy costs less by as much.", "Only the neutral defect was calculated, though in a crystal with a gap a charged one may cost less.", "The remaining notes are on the crystal's structure and ground state.", "The gap in r²SCAN+rVV10 is typically 20 to 30% too narrow, by our tests."], "values": {"formation_energy_with_its_atom_put_in_its_element_eV": 4.47, "the_same_with_no_atom_moved_eV": 4.62, "element_as": "fcc Al (space group Fm-3m)", "change_of_net_moment_muB": null}, "structure": {"cell": {"a": 5.871, "c": 11.689}, "sites": [["In", "4a", 0, 0, 0], ["Al", "4b", 0, 0, 0.5], ["As", "8d", 0.2761, 0.25, 0.125]], "relaxed_in": "r²SCAN+rVV10", "starting_structure": "a calculated one from the Alexandria database"}, "ground_state": {"method": "r²SCAN+rVV10", "program": "dft", "energy_above_hull_meV_per_atom": 0, "magnetic_order": "none"}, "notes_on_the_results": {"notes": ["Relaxing moves the nearest atoms: 4 As by 0.21 Å inwards.", "It has a moment of 2.51 μB. This cell's electrons don't divide between the spins in whole numbers, as a lone defect's would, so its moment is unsure. The crystal's gap in r²SCAN+rVV10 is 1.34 eV, and the vacancy leaves 3.0 empty states about 0.2 eV above the valence band.", "A learned potential (PET-OMat) gave DFT its first guess, and found no other low minimum by pushing the atoms around this vacancy. Two further starting structures for DFT had a new bond between two of the vacancy's anions. Those gave no clearly lower form.", "The remaining notes are on the crystal's structure and ground state.", "An estimate puts this formula's other structure higher. It rests on a stored DFT result in the DFT code's r²SCAN, shifted by a fit to the scale of the DFT code's r²SCAN+rVV10. Only the shift depends on a structure that a learned potential relaxed."]}, "run_times": {"this_property": ["The learned potential PET-OMat, relaxations of a supercell with a vacancy (63 atoms, 1 defect position): 30 s on 16 vCPUs (AMD EPYC).", "r²SCAN+rVV10 relaxation in a fixed cell, 7 runs (9 k-points): from 47 s (64 atoms, 4 steps) to 2.4 min (63 atoms, 8 steps) on 16 vCPUs (AMD EPYC), summing to 11 min.", "r²SCAN+rVV10 single point, 8 runs (63 atoms, spin-polarised): from 41 s to 97 s (both of those: 9 k-points) on 16 vCPUs (AMD EPYC), summing to 8.8 min.", "r²SCAN+rVV10 single point, 2 runs (8 atoms): 8 s (72 k-points) and 11 s (128 k-points) on 4 vCPUs (AMD EPYC).", "Together these used 5.4 vCPU-hours.", "Its runs, timed or not, include those on the perfect crystal, but not any shared ones behind its element's energy."]}}